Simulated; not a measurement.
{"step": "NH3* + O* → NH2* + OH*", "face": "TaSi₂(10-12)", "about": "Part of a network of reactions for the thermal atomic layer deposition of TaSi2 on itself. The slab was cut from the crystal at rev-vdW-DF2's lattice (a = 4.800, c = 6.586 Å), and is 7.6 Å thick, with its lowest 52% of atoms held and Si outermost. In rev-vdW-DF2 it had the lowest surface energy of 24 endings of 6 low-index faces that aren't polar, each in its smallest cell, at chemical potentials midway between those of the film's equilibria with its two neighbouring solids. In rev-vdW-DF2's tests of this slab with Cl, CO and an adatom, a finer k-mesh than the energies' moved an energy of adsorption by up to 0.009 eV (0.6%), a wider cell (where the site was the same) by 0.01 eV (0.7%), and more held layers by 0.06 eV (3.8%), where the percentages are of those energies' mean size.", "method": "Plane-wave PAW DFT in our DFT code. rev-vdW-DF2 made the structures and vibrations, from starts that learned potentials proposed, and r²SCAN+rVV10, optB88-vdW and RPBE are single points on those structures. optB88-vdW is close kin to rev-vdW-DF2, so their agreement shows little, and RPBE has no dispersion, so it binds large fragments too weakly. A star marks what is adsorbed. Each fragment is alone in its cell on a clean face, where a film that grows is crowded and rough. Energies are electronic, with no zero-point energy unless they say so. The slab is Ta27Si60, with its lowest 45 atoms held, in a cell of 1.53 nm² by 22.5 Å, with a dipole correction. Its k-mesh is 2×2 shifted for structures and 3×3 shifted for energies, which are extrapolated from a Gaussian smearing of 0.2 eV. Each energy had a search for lower electronic states. rev-vdW-DF2's also tested for a magnet, and the other methods have spin only where it found one. Wavenumbers are with the slab held still, so by the reduced mass the stretch of a bond to one of its atoms is too low, by up to about half where that atom is much the lighter. Reactants and products are each at their lowest found, and apart, from runs that aren't among those timed here. Atoms count as bonded within 1.22 times the sum of their covalent radii plus 0.1 Å, and hollows of different stacking aren't told apart.", "search": "The learned potential PET-MAD began 18 scans and 40 guesses with the bonds half made, and refined the lowest, which it also tried at 24 other places. Another learned potential climbed from 32 copies of the lowest tops. DFT tried 4 of the lowest paths, and a lower one may exist. Moves between sites and conformers are taken to be faster than the step. One calculator jumped between all these structures, which is the likely cause of any warning on its trajectory's energy.", "known_errors": ["Against 15 barriers of small molecules on Ru, Rh, Ir and NiAl, derived from measurements (three are those of functionals that match molecular beams, one of them RPBE), the mean absolute error was 0.41 eV (46% of the mean size) in rev-vdW-DF2, 0.50 (55%) in r²SCAN+rVV10, 0.35 (39%) in optB88-vdW and 0.16 (18%) in RPBE. On average rev-vdW-DF2 put the 7 from the gas 0.56 eV (77%) too low, the 5 splittings on the surface 0.29 eV (31%) too low and the 3 recombinations 0.28 eV (22%) too high. In rev-vdW-DF2, 29 differences between them of over 0.2 eV (0.87 on average) were 58% off, and 86% had the right sign. So rev-vdW-DF2 missed our pass mark (0.2 eV and 25%, with differences under 50% off and 85% right in sign). RPBE met it. Trends between faces are barely tested. No measured case had a halogen, a precursor or a large ligand, or was on Mo or a silicide.", "A random 162 steps were searched again on PET-MAD alone, about three times as hard and from another seed. In rev-vdW-DF2 its top was over 0.1 eV lower (about 14% of a typical barrier) in 24, and that much higher in 11. Only 10 of the lower ones were converged saddles that lead to the products, and those were at most 0.5 eV lower.", "As a test of the program alone, VASP made r²SCAN+rVV10 single points on the same structures for 1099 steps of smaller fragments without spin. Its barriers differed from our DFT code's by a mean 0.004 eV (0.6% of their mean size), and by at most 0.03."], "outcome": "The top is a saddle that was converged on DFT's forces, with a negative curvature along its mode. DFT relaxations from its two sides gave the structures before and after it. Those could stop at 0.05 eV/Å, so either may be a shelf and no true minimum.", "top_above_the_reactants_eV": {"rev-vdW-DF2": 0.8, "r²SCAN+rVV10": 0.76, "optB88-vdW": 0.89, "RPBE": 0.74, "range": "0.15 eV, 19% of their mean size (0.13 eV without RPBE)"}, "reaction_energy_eV": {"rev-vdW-DF2": 0.03, "r²SCAN+rVV10": -0.14, "optB88-vdW": 0.13, "RPBE": 0.05, "range": "0.27 eV, of values near zero (0.27 eV without RPBE)", "signs": "differ"}, "rates": {"about": "By transition-state theory, at kT/h over the highest in free energy of the top and the two sides, with no tunnelling, diffusion or count of equivalent paths. Where two fragments meet, a constant is per site, and is to be multiplied by both coverages. The adsorbate's atoms vibrate harmonically on a rigid slab, with imaginary modes and those under 50 cm⁻¹ raised to that, which understates the entropy of what is loosely bound.", "°C": [200, 300, 400], "forward": {"rev-vdW-DF2_zero_point_change_to_the_top_eV": -0.13, "rev-vdW-DF2_prefactor_over_the_top_at_300_°C_per_s": "2.5e+12", "log10_rate_constant_per_s": {"rev-vdW-DF2": [5.3, 6.5, 7.4], "r²SCAN+rVV10": [5.8, 6.9, 7.7], "optB88-vdW": [4.4, 5.8, 6.8], "RPBE": [6.0, 7.1, 7.9], "range": [1.6, 1.3, 1.1], "range_without_RPBE": [1.4, 1.1, 0.9]}}, "backward": {"rev-vdW-DF2_zero_point_change_to_the_top_eV": -0.11, "rev-vdW-DF2_prefactor_over_the_top_at_300_°C_per_s": "6.2e+12", "log10_rate_constant_per_s": {"rev-vdW-DF2": [5.8, 7.0, 7.9], "r²SCAN+rVV10": [4.5, 5.9, 7.0], "optB88-vdW": [5.9, 7.1, 8.0], "RPBE": [6.7, 7.7, 8.5], "range": [2.2, 1.8, 1.5], "range_without_RPBE": [1.4, 1.2, 1.0]}}}, "in_rev-vdW-DF2": {"apart": {"NH3*": "N to 1 Ta", "O*": "O to 1 Si and 2 Ta", "NH2*": "N to 1 Si and 1 Ta", "OH*": "O to 1 Si and 1 Ta"}, "along_the_path": {"before": {"eV_against_the_top_on_the_structures_mesh": -0.25, "parting_N1–H3_Å": 1.04, "forming_H3–O5_Å": 1.87, "bonded": "N to 1 Si; O to 1 Si and 1 Ta"}, "top": {"eV_against_the_top_on_the_structures_mesh": 0.0, "parting_N1–H3_Å": 1.36, "forming_H3–O5_Å": 1.18, "bonded": "N to 1 Si; O to 1 Si and 1 Ta"}, "after": {"eV_against_the_top_on_the_structures_mesh": -0.04, "parting_N1–H3_Å": 1.69, "forming_H3–O5_Å": 1.03, "bonded": "N to 1 Si; O to 1 Si and 1 Ta"}}, "at_the_top": {"bonds_to_the_slab_Å": {"N1–Si(s)": [1.85], "O5–Si(s)": [1.7], "O5–Ta(s)": [2.26]}, "own_bonds_Å": {"N1–H2": 1.02, "N1–H4": 1.03, "H3–O5": 1.18}, "bader_charge_e": -1.51, "bader_charges_e": {"N1": -1.4, "H2": 0.37, "H3": 0.56, "H4": 0.38, "O5": -1.42}, "work_function_eV": {"clean": 4.94, "with_it": 4.47}, "d_band_centre_of_the_bonded_atoms_when_clean_eV": 0.61, "largest_move_of_a_slab_atom_Å": 0.14, "wavenumbers_cm-1": "771i 133 200 292 465 515 607 682 752 786 1384 1443 1518 3350 3443", "structure_Å": "N1 0.00 0.00 1.75; H2 0.75 0.52 2.22; H3 -1.00 0.81 1.31; H4 -0.37 -0.72 2.38; O5 -1.79 1.32 0.61; Si(s) 0.36 -0.63 0.04; Ta(s) -2.03 -0.04 -1.18; Si(s) -1.16 2.52 -0.42"}}, "notes_on_the_results": {"doubts": ["O* moves an atom of the slab by 0.77 Å, so it doesn't simply lie on the face as that was cut."]}, "run_times": ["a search for a fragment's poses with the learned potential PET-MAD (91 atoms): 126 s on 16 vCPUs (AMD EPYC).", "a search for a step's saddles with the learned potential PET-MAD (92 atoms): 1,288 s on 16 vCPUs (Intel Xeon).", "rev-vdW-DF2 search for a saddle and its ends in our DFT code, with the learned potential PET-MAD choosing the steps, 2 runs (92 atoms): 310 to 2,356 s each on 16 vCPUs (AMD EPYC, Intel Xeon).", "rev-vdW-DF2 relaxation of a slab in our DFT code (87 atoms): 36 s on 16 vCPUs (AMD EPYC).", "rev-vdW-DF2 single point on a slab in our DFT code, with a search for lower electronic states, 3 runs (87 to 92 atoms): 24 to 401 s each on 16 vCPUs (AMD EPYC, Intel Xeon).", "r²SCAN+rVV10 single point on a slab in our DFT code, with a search for lower electronic states, 2 runs (87 to 92 atoms): 109 to 170 s each on 16 vCPUs (AMD EPYC).", "optB88-vdW single point on a slab in our DFT code, with a search for lower electronic states, 2 runs (87 to 92 atoms): 45 to 58 s each on 16 vCPUs (AMD EPYC).", "RPBE single point on a slab in our DFT code, with a search for lower electronic states, 2 runs (87 to 92 atoms): 39 to 49 s each on 16 vCPUs (AMD EPYC).", "searches for saddles and their ends with a learned potential, and not DFT (92 atoms): 32 s on one shared H100.", "rev-vdW-DF2 force constants of an adsorbate by finite differences in our DFT code (92 atoms): 822 s on 16 vCPUs (Intel Xeon)."]}